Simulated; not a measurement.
{"formula": "Mg2ZrPd", "space_group": "F-43m", "property": "Bader charges", "method": {"name": "r²SCAN, with Bader's analysis of the density", "program": "our DFT code", "known_error": "In our tests on over 100 crystals, our DFT code's and VASP's mean charges of an element differed by 0.01 e in the median, and by about 0.3 e at most, in perchlorates, where our DFT code's match a calculation with all the electrons."}, "notes": ["Sites are numbered by element in the order of the structure's list, and are given only where an element's atoms differ by 0.05 e or more.", "A Bader charge is not an oxidation state: in a salt it's usually smaller, and in an alloy it also counts how the atoms share the space.", "Our own script averages the atoms' charges, and gives any maximum of the density on a bond between two like atoms of a non-metal or metalloid to those atoms.", "Electrons between the atoms, as in an electride, count as an atom's unless the density has a maximum there."], "caution": "The crystal's structure or ground state is in some doubt; see the notes after the results.", "values": {"mean_charges_e": {"Mg": 1.37, "Zr": 0.88, "Pd": -3.63}, "charges_of_unlike_sites_e": {"Mg1": 1.52, "Mg2": 1.23}, "mean_basin_volumes_Å3": {"Mg": 7.1, "Zr": 19.5, "Pd": 40.2}}, "structure": {"cell": {"a": 6.663}, "sites": [["Mg", "4a", 0, 0, 0], ["Mg", "4c", 0.25, 0.25, 0.25], ["Zr", "4b", 0.5, 0.5, 0.5], ["Pd", "4d", 0.75, 0.75, 0.75]], "relaxed_in": "r²SCAN", "starting_structure": "a calculated one from the Open Quantum Materials Database"}, "ground_state": {"method": "r²SCAN", "program": "our DFT code", "energy_above_hull_meV_per_atom": 60, "magnetic_order": "none"}, "notes_on_the_results": {"notes": ["The remaining notes are on the crystal's structure and ground state.", "The ground state's bands, in r²SCAN, touch or overlap only slightly, and that functional can close a real gap."]}, "run_times": {"this_property": ["Our DFT code, r²SCAN single point with Bader charges (4 atoms, 14×14×14 k-mesh): 8 s on 4 vCPUs (AMD EPYC)."]}}